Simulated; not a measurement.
{"material": "amorphous Ti₀.₉Y₀.₁O₁.₉₅ on Si", "family": "amorphous insulators on silicon, germanium and other cubic channels", "design": {"channel": "Si", "host": "Ti", "guest": "Y", "share": 0.1, "nitrogen": 0}, "what": "one periodic stack of amorphous Ti₀.₉Y₀.₁O₁.₉₅ and Si(001), with two interfaces", "formula": "Ti35Y4O92Si88", "method": "A stack is periodic, with two abrupt interfaces on Si(001), and has no native oxide, interlayer, hydrogen or fixed charge. The insulator has just enough extra anions to take the electrons of the faces' cut bonds. The insulator was melted and quenched between the faces by the learned potential PET-MAD, with every mass set to 25 u, under restraints that keep the channel whole, its back bonds free of anions, the anions apart and the film unpolarised. Then r²SCAN relaxed it for up to about eight steps at one k-point, with the channel's inner planes held, and lined up the two sides by the potentials at their atoms. The insulator's edges are medians over 6 cells of the glass alone, which PET-MAD quenched and r²SCAN relaxed. They are from PBE0 with 1/ε∞ of exact exchange, in one snapshot of PET-MAD's zero-point and 300 K vibrations. The channel's edges are HSE06's at r²SCAN's lattice, with the valence edge raised as spin–orbit coupling raises r²SCAN's. The code is our DFT code, but for the channel's lattice and spin–orbit shift and the glass's ε∞, which are VASP's.", "check_against_measurements": {"summary": "This method failed its check, against internal photoemission from one group on 12 channels and photoemission from seven groups on silicon. Between channels, a change in the insulator's conduction edge over the channel's valence edge was 0.68 eV off (root mean square), where 0.5 was allowed and predicting no change gives 0.70. A change of insulator was 0.69 eV off for electrons, against 0.64, and 0.87 for holes, against 0.92. Without silica, both were about twice as far off as predicting no change. Against internal photoemission, the conduction edges of insulators other than silica lay 0.5 eV too low on silicon, on average, and 0.5 eV too high on germanium. Barriers for holes were 0.7 eV too high on average, and Al₂O₃'s and HfO₂'s on silicon 0.9 to 2.3 eV too high. Nine of the alloy channels weren't compared, SiGe among them. The channel's gap, which the barrier for electrons subtracts, is unchecked, as are the density, the permittivity and the bonds.", "properties": {}}, "caveats": ["The potential feels no long-range field, and it sets where the ions near the interface end up, and so the interface's dipole. Melting eight pairs again in r²SCAN moved their mean barriers by up to 0.7 eV, and the standard errors leave that out.", "A stack has a gap if r²SCAN gives it over 0.3 eV at its one k-point. The others are averaged in, and the mean is unsound if they are the majority.", "By our own rule, a cell is partly crystallised if its cations' strongest Bragg peak is over half a perfect crystal's. Glassy ones have 0.15 to 0.4 of it, and some lie between.", "The hybrid's gaps of these glasses can miss those of real films by about 2 eV either way. Silica's is 9.9 eV against a measured 8.9 (Afanas'ev and Stesmans, 2000)."], "against_photoemission": "This very pair wasn't compared. In the check's TiO₂ on Si, the barrier for holes is 1.13 eV above one group's measured value. This design may miss by another amount.", "this_stack": {"electron_barrier_ev": -0.009, "hole_barrier_ev": 3.551, "r2scan_gap_at_one_k_point_ev": 0.149}, "mean_of_all_stacks": {"electron_barrier_ev": 0.169, "hole_barrier_ev": 3.373, "percent_with_a_gap": 70.0}, "partly_crystallised": false, "strongest_bragg_peak_of_the_cations": 0.179, "mean_atom_of_the_channel_faces": {"bonds_to_insulator_anions": 2.0, "bonds_to_insulator_cations": 0.0, "bonds_along_the_face": 0.0, "share_with_under_four_bonds": 0.0}, "largest_force_left_ev_angstrom": 0.079, "quench_ps": 13.8, "structure_from_learned_potential": {"lattice_angstrom": [[10.88, 0.0, 0.0], [0.0, 10.88, 0.0], [0.0, 0.0, 30.566]], "sites_fractional": [["Si", 0.972, 0.9815, 0.4483], ["Si", 0.2817, 0.2716, 0.45], ["Si", 0.9727, 0.476, 0.4465], ["Si", 0.2754, 0.7599, 0.4444], ["Si", 0.4705, 0.9795, 0.4477], ["Si", 0.7763, 0.2657, 0.4393], ["Si", 0.4781, 0.4878, 0.4399], ["Si", 0.7669, 0.7683, 0.4498], ["Si", 0.1268, 0.3718, 0.4052], ["Si", 0.3739, 0.1262, 0.4019], ["Si", 0.1234, 0.8733, 0.4055], ["Si", 0.3735, 0.6261, 0.3954], ["Si", 0.625, 0.3744, 0.3999], ["Si", 0.882, 0.1222, 0.3977], ["Si", 0.6233, 0.8757, 0.4046], ["Si", 0.8711, 0.625, 0.4031], ["Si", 0.0069, 0.2512, 0.3562], ["Si", 0.2459, 0.9997, 0.3582], ["Si", 0.0002, 0.7492, 0.3583], ["Si", 0.2439, 0.4972, 0.3561], ["Si", 0.5005, 0.2472, 0.3562], ["Si", 0.7466, 0.9988, 0.3569], ["Si", 0.5046, 0.7531, 0.3559], ["Si", 0.749, 0.5022, 0.3564], ["Si", 0.125, 0.125, 0.3114], ["Si", 0.375, 0.375, 0.3114], ["Si", 0.125, 0.625, 0.3114], ["Si", 0.375, 0.875, 0.3114], ["Si", 0.625, 0.125, 0.3114], ["Si", 0.875, 0.375, 0.3114], ["Si", 0.625, 0.625, 0.3114], ["Si", 0.875, 0.875, 0.3114], ["Si", 0.0, 0.0, 0.267], ["Si", 0.25, 0.25, 0.267], ["Si", 0.0, 0.5, 0.267], ["Si", 0.25, 0.75, 0.267], ["Si", 0.5, 0.0, 0.267], ["Si", 0.75, 0.25, 0.267], ["Si", 0.5, 0.5, 0.267], ["Si", 0.75, 0.75, 0.267], ["Si", 0.125, 0.375, 0.2225], ["Si", 0.375, 0.125, 0.2225], ["Si", 0.125, 0.875, 0.2225], ["Si", 0.375, 0.625, 0.2225], ["Si", 0.625, 0.375, 0.2225], ["Si", 0.875, 0.125, 0.2225], ["Si", 0.625, 0.875, 0.2225], ["Si", 0.875, 0.625, 0.2225], ["Si", 0.0, 0.25, 0.178], ["Si", 0.25, 0.0, 0.178], ["Si", 0.0, 0.75, 0.178], ["Si", 0.25, 0.5, 0.178], ["Si", 0.5, 0.25, 0.178], ["Si", 0.75, 0.0, 0.178], ["Si", 0.5, 0.75, 0.178], ["Si", 0.75, 0.5, 0.178], ["Si", 0.125, 0.125, 0.1335], ["Si", 0.375, 0.375, 0.1335], ["Si", 0.125, 0.625, 0.1335], ["Si", 0.375, 0.875, 0.1335], ["Si", 0.625, 0.125, 0.1335], ["Si", 0.875, 0.375, 0.1335], ["Si", 0.625, 0.625, 0.1335], ["Si", 0.875, 0.875, 0.1335], ["Si", 0.9983, 0.004, 0.0879], ["Si", 0.2466, 0.2485, 0.0897], ["Si", 0.9972, 0.5035, 0.087], ["Si", 0.2454, 0.75, 0.0903], ["Si", 0.4997, 0.0028, 0.0889], ["Si", 0.752, 0.2482, 0.088], ["Si", 0.5012, 0.5026, 0.0893], ["Si", 0.7447, 0.7517, 0.0868], ["Si", 0.1232, 0.3703, 0.0447], ["Si", 0.3691, 0.1236, 0.0453], ["Si", 0.1197, 0.8709, 0.0455], ["Si", 0.3732, 0.6304, 0.0469], ["Si", 0.6267, 0.376, 0.0454], ["Si", 0.8771, 0.128, 0.0404], ["Si", 0.6188, 0.8811, 0.0419], ["Si", 0.8644, 0.6231, 0.0407], ["Si", 0.9832, 0.2755, 0.9948], ["Si", 0.2632, 0.9761, 0.0025], ["Si", 0.9681, 0.7754, 0.0006], ["Si", 0.2741, 0.4764, 0.0063], ["Si", 0.4799, 0.2685, 0.0045], ["Si", 0.7631, 0.988, 0.9965], ["Si", 0.4715, 0.7721, 0.9998], ["Si", 0.7611, 0.4744, 0.9945], ["O", 0.4804, 0.8286, 0.7123], ["Ti", 0.9135, 0.7766, 0.7241], ["Ti", 0.9811, 0.2301, 0.6774], ["O", 0.2355, 0.6761, 0.4862], ["Ti", 0.052, 0.719, 0.6221], ["Ti", 0.9827, 0.5766, 0.8375], ["O", 0.3676, 0.4054, 0.8996], ["O", 0.3493, 0.6771, 0.8094], ["O", 0.1295, 0.6432, 0.8779], ["Ti", 0.6395, 0.1618, 0.9147], ["Y", 0.5229, 0.5343, 0.9191], ["O", 0.5641, 0.7901, 0.801], ["O", 0.1949, 0.8781, 0.8953], ["O", 0.189, 0.8455, 0.6381], ["O", 0.8037, 0.809, 0.7725], ["O", 0.1062, 0.591, 0.6511], ["O", 0.0705, 0.0914, 0.6727], ["O", 0.1918, 0.4503, 0.5596], ["O", 0.7034, 0.494, 0.9467], ["Ti", 0.5524, 0.9506, 0.829], ["Ti", 0.5099, 0.6122, 0.7995], ["O", 0.4235, 0.2398, 0.7195], ["Ti", 0.3341, 0.8391, 0.6812], ["Ti", 0.1471, 0.588, 0.5262], ["O", 0.5286, 0.6927, 0.9616], ["O", 0.8826, 0.6888, 0.61], ["O", 0.6715, 0.5732, 0.6504], ["O", 0.9194, 0.4599, 0.8835], ["O", 0.3585, 0.5061, 0.6538], ["O", 0.2175, 0.1846, 0.5955], ["Y", 0.7365, 0.4068, 0.8565], ["O", 0.3207, 0.9723, 0.5738], ["O", 0.1932, 0.1475, 0.7795], ["O", 0.7395, 0.9808, 0.84], ["Ti", 0.6187, 0.8088, 0.7413], ["O", 0.5698, 0.5306, 0.5631], ["Ti", 0.7975, 0.9718, 0.7768], ["O", 0.5844, 0.5538, 0.8481], ["O", 0.2635, 0.9201, 0.7311], ["O", 0.8981, 0.6129, 0.7175], ["Ti", 0.7365, 0.7352, 0.6286], ["O", 0.5721, 0.0198, 0.5806], ["O", 0.0599, 0.343, 0.6446], ["O", 0.7816, 0.9233, 0.6317], ["Ti", 0.1224, 0.32, 0.5884], ["O", 0.6218, 0.6271, 0.7489], ["O", 0.9716, 0.9534, 0.8984], ["Ti", 0.2739, 0.9963, 0.7812], ["O", 0.8078, 0.2046, 0.8867], ["O", 0.5307, 0.5714, 0.4785], ["O", 0.6041, 0.0937, 0.6666], ["O", 0.2901, 0.1354, 0.8885], ["O", 0.2087, 0.5261, 0.9615], ["O", 0.9277, 0.0644, 0.8041], ["O", 0.03, 0.001, 0.5949], ["Y", 0.3788, 0.1599, 0.5506], ["Ti", 0.5801, 0.6573, 0.5272], ["O", 0.8739, 0.3765, 0.9895], ["Ti", 0.1606, 0.0478, 0.9045], ["O", 0.9249, 0.7216, 0.8571], ["O", 0.4532, 0.4742, 0.7689], ["O", 0.7175, 0.7221, 0.4965], ["O", 0.9925, 0.3345, 0.8157], ["Ti", 0.4753, 0.8628, 0.5811], ["Ti", 0.0363, 0.786, 0.8971], ["O", 0.6338, 0.7696, 0.5843], ["O", 0.4508, 0.2571, 0.6236], ["O", 0.3358, 0.0242, 0.6596], ["Ti", 0.3173, 0.7773, 0.8623], ["O", 0.3666, 0.8762, 0.9852], ["O", 0.7324, 0.7657, 0.6929], ["O", 0.2276, 0.4154, 0.7309], ["O", 0.3799, 0.2853, 0.8184], ["Ti", 0.2352, 0.5214, 0.9036], ["O", 0.8486, 0.5194, 0.8034], ["Ti", 0.8536, 0.3769, 0.7674], ["O", 0.3794, 0.3855, 0.4579], ["Ti", 0.7349, 0.5718, 0.7069], ["Ti", 0.1917, 0.7244, 0.7717], ["O", 0.7668, 0.4105, 0.716], ["Ti", 0.3587, 0.3442, 0.7601], ["Ti", 0.2065, 0.0035, 0.6159], ["O", 0.1835, 0.0407, 0.9635], ["O", 0.017, 0.7342, 0.9523], ["Y", 0.5233, 0.4511, 0.6216], ["O", 0.4483, 0.7632, 0.5361], ["O", 0.8715, 0.3693, 0.4588], ["O", 0.7894, 0.0962, 0.5619], ["O", 0.0002, 0.0425, 0.4963], ["O", 0.8502, 0.1505, 0.6494], ["O", 0.8652, 0.8798, 0.9895], ["O", 0.1001, 0.7004, 0.565], ["Ti", 0.4484, 0.1541, 0.6689], ["O", 0.0528, 0.8014, 0.7533], ["O", 0.2604, 0.2109, 0.4972], ["Ti", 0.0388, 0.191, 0.7934], ["O", 0.5809, 0.3179, 0.8893], ["O", 0.4242, 0.7974, 0.6314], ["O", 0.0216, 0.5323, 0.4927], ["O", 0.5084, 0.0394, 0.4955], ["O", 0.0491, 0.15, 0.864], ["O", 0.8766, 0.9778, 0.7193], ["Ti", 0.7031, 0.0626, 0.6201], ["Ti", 0.2331, 0.533, 0.6871], ["O", 0.9796, 0.8245, 0.668], ["O", 0.9982, 0.2523, 0.5577], ["O", 0.7454, 0.2978, 0.7968], ["O", 0.5372, 0.2039, 0.9615], ["O", 0.3885, 0.3849, 0.99], ["O", 0.7221, 0.0418, 0.949], ["O", 0.3567, 0.645, 0.8973], ["O", 0.0298, 0.252, 0.9446], ["O", 0.7283, 0.1785, 0.4786], ["O", 0.2162, 0.8625, 0.8136], ["O", 0.2648, 0.6859, 0.7145], ["O", 0.6394, 0.9802, 0.7617], ["Ti", 0.0123, 0.316, 0.887], ["O", 0.1039, 0.5997, 0.7943], ["Ti", 0.9309, 0.9851, 0.6631], ["Ti", 0.8782, 0.0592, 0.8653], ["Ti", 0.4127, 0.2558, 0.8731], ["O", 0.4512, 0.8658, 0.8679], ["O", 0.8704, 0.8751, 0.4592], ["O", 0.4287, 0.0214, 0.7988], ["O", 0.9658, 0.2526, 0.7385], ["Ti", 0.9573, 0.0925, 0.5512], ["O", 0.1491, 0.3928, 0.8774], ["Ti", 0.6428, 0.1213, 0.525], ["O", 0.3685, 0.8723, 0.4583], ["O", 0.5632, 0.2468, 0.5429], ["O", 0.5409, 0.0935, 0.8751]]}, "structure_after_r2scan": {"lattice_angstrom": [[10.88, 0.0, 0.0], [0.0, 10.88, 0.0], [0.0, 0.0, 30.566]], "sites_fractional": [["Si", 0.9734, 0.9795, 0.4468], ["Si", 0.2814, 0.2705, 0.4478], ["Si", 0.974, 0.4769, 0.4457], ["Si", 0.2776, 0.7596, 0.444], ["Si", 0.4718, 0.9782, 0.4464], ["Si", 0.779, 0.2667, 0.4385], ["Si", 0.4785, 0.4849, 0.4391], ["Si", 0.7686, 0.7681, 0.4479], ["Si", 0.1272, 0.3728, 0.4049], ["Si", 0.3749, 0.1252, 0.4011], ["Si", 0.1246, 0.872, 0.4053], ["Si", 0.3751, 0.6254, 0.3955], ["Si", 0.6262, 0.3735, 0.3999], ["Si", 0.8835, 0.1223, 0.3974], ["Si", 0.6241, 0.8752, 0.4041], ["Si", 0.8725, 0.6249, 0.4025], ["Si", 0.0072, 0.2518, 0.3558], ["Si", 0.2464, 0.9989, 0.3577], ["Si", 0.0008, 0.7493, 0.3577], ["Si", 0.2447, 0.4975, 0.3558], ["Si", 0.5011, 0.2475, 0.3558], ["Si", 0.7474, 0.999, 0.3565], ["Si", 0.5045, 0.7529, 0.3555], ["Si", 0.7493, 0.5016, 0.3561], ["Si", 0.125, 0.125, 0.3114], ["Si", 0.375, 0.375, 0.3114], ["Si", 0.125, 0.625, 0.3114], ["Si", 0.375, 0.875, 0.3114], ["Si", 0.625, 0.125, 0.3114], ["Si", 0.875, 0.375, 0.3114], ["Si", 0.625, 0.625, 0.3114], ["Si", 0.875, 0.875, 0.3114], ["Si", 0.0, 0.0, 0.267], ["Si", 0.25, 0.25, 0.267], ["Si", 0.0, 0.5, 0.267], ["Si", 0.25, 0.75, 0.267], ["Si", 0.5, 0.0, 0.267], ["Si", 0.75, 0.25, 0.267], ["Si", 0.5, 0.5, 0.267], ["Si", 0.75, 0.75, 0.267], ["Si", 0.125, 0.375, 0.2225], ["Si", 0.375, 0.125, 0.2225], ["Si", 0.125, 0.875, 0.2225], ["Si", 0.375, 0.625, 0.2225], ["Si", 0.625, 0.375, 0.2225], ["Si", 0.875, 0.125, 0.2225], ["Si", 0.625, 0.875, 0.2225], ["Si", 0.875, 0.625, 0.2225], ["Si", 0.0, 0.25, 0.178], ["Si", 0.25, 0.0, 0.178], ["Si", 0.0, 0.75, 0.178], ["Si", 0.25, 0.5, 0.178], ["Si", 0.5, 0.25, 0.178], ["Si", 0.75, 0.0, 0.178], ["Si", 0.5, 0.75, 0.178], ["Si", 0.75, 0.5, 0.178], ["Si", 0.125, 0.125, 0.1335], ["Si", 0.375, 0.375, 0.1335], ["Si", 0.125, 0.625, 0.1335], ["Si", 0.375, 0.875, 0.1335], ["Si", 0.625, 0.125, 0.1335], ["Si", 0.875, 0.375, 0.1335], ["Si", 0.625, 0.625, 0.1335], ["Si", 0.875, 0.875, 0.1335], ["Si", 0.9994, 0.0033, 0.0881], ["Si", 0.2475, 0.248, 0.0899], ["Si", 0.9976, 0.5031, 0.0871], ["Si", 0.2463, 0.7492, 0.0903], ["Si", 0.5008, 0.0027, 0.0891], ["Si", 0.7532, 0.2484, 0.0877], ["Si", 0.5022, 0.502, 0.089], ["Si", 0.7464, 0.7505, 0.0868], ["Si", 0.1252, 0.3714, 0.0448], ["Si", 0.3711, 0.1244, 0.0454], ["Si", 0.1217, 0.8714, 0.0454], ["Si", 0.3751, 0.6311, 0.0466], ["Si", 0.6294, 0.3773, 0.0442], ["Si", 0.8802, 0.1282, 0.0401], ["Si", 0.6217, 0.8817, 0.0425], ["Si", 0.8669, 0.6225, 0.0397], ["Si", 0.9879, 0.2755, 0.9954], ["Si", 0.2675, 0.9754, 0.0033], ["Si", 0.9705, 0.7769, 0.001], ["Si", 0.2759, 0.4776, 0.0066], ["Si", 0.4807, 0.2704, 0.0048], ["Si", 0.7666, 0.9869, 0.9977], ["Si", 0.4752, 0.7739, 0.0008], ["Si", 0.7668, 0.4732, 0.9933], ["O", 0.4881, 0.8314, 0.7119], ["Ti", 0.9246, 0.7797, 0.7253], ["Ti", 0.9844, 0.232, 0.6773], ["O", 0.2396, 0.6746, 0.4863], ["Ti", 0.0649, 0.7178, 0.623], ["Ti", 0.9906, 0.5761, 0.8392], ["O", 0.3731, 0.4109, 0.8991], ["O", 0.3568, 0.676, 0.8119], ["O", 0.1408, 0.6521, 0.8773], ["Ti", 0.6419, 0.1617, 0.9166], ["Y", 0.5268, 0.5378, 0.9227], ["O", 0.5701, 0.7964, 0.8015], ["O", 0.197, 0.8855, 0.8941], ["O", 0.1975, 0.8466, 0.6385], ["O", 0.8133, 0.8118, 0.7733], ["O", 0.1229, 0.5896, 0.6518], ["O", 0.0756, 0.0962, 0.6734], ["O", 0.1954, 0.4472, 0.5582], ["O", 0.712, 0.4927, 0.9443], ["Ti", 0.5554, 0.9539, 0.8322], ["Ti", 0.5203, 0.6194, 0.8018], ["O", 0.4396, 0.2429, 0.72], ["Ti", 0.3418, 0.8449, 0.6813], ["Ti", 0.1494, 0.587, 0.5254], ["O", 0.5369, 0.6975, 0.9621], ["O", 0.8949, 0.6861, 0.6113], ["O", 0.6856, 0.5722, 0.6516], ["O", 0.9296, 0.4629, 0.8852], ["O", 0.3797, 0.5159, 0.655], ["O", 0.2257, 0.184, 0.5939], ["Y", 0.7425, 0.4146, 0.8612], ["O", 0.328, 0.9702, 0.5718], ["O", 0.1978, 0.1452, 0.7815], ["O", 0.7426, 0.9844, 0.8394], ["Ti", 0.6268, 0.8133, 0.7411], ["O", 0.5911, 0.5273, 0.5635], ["Ti", 0.8035, 0.9744, 0.7766], ["O", 0.5907, 0.5597, 0.8506], ["O", 0.2741, 0.9341, 0.7296], ["O", 0.906, 0.6154, 0.7191], ["Ti", 0.7485, 0.7336, 0.6296], ["O", 0.5823, 0.0132, 0.5798], ["O", 0.06, 0.3399, 0.6419], ["O", 0.7928, 0.9223, 0.6311], ["Ti", 0.1258, 0.3167, 0.5862], ["O", 0.6327, 0.633, 0.751], ["O", 0.9705, 0.9536, 0.8983], ["Ti", 0.2832, 0.9971, 0.7817], ["O", 0.8111, 0.2048, 0.8884], ["O", 0.53, 0.5654, 0.4793], ["O", 0.6117, 0.0918, 0.6652], ["O", 0.2958, 0.1418, 0.8893], ["O", 0.2103, 0.5259, 0.961], ["O", 0.9315, 0.0693, 0.8046], ["O", 0.0387, 0.0016, 0.5945], ["Y", 0.3816, 0.1581, 0.5461], ["Ti", 0.5887, 0.651, 0.5257], ["O", 0.8775, 0.3736, 0.9863], ["Ti", 0.1663, 0.0552, 0.9057], ["O", 0.9313, 0.7205, 0.8579], ["O", 0.4681, 0.4802, 0.7697], ["O", 0.7215, 0.7191, 0.4951], ["O", 0.9971, 0.3356, 0.8169], ["Ti", 0.4872, 0.8586, 0.5808], ["Ti", 0.0402, 0.7906, 0.8979], ["O", 0.6443, 0.7681, 0.5856], ["O", 0.4597, 0.2609, 0.625], ["O", 0.3438, 0.0282, 0.6576], ["Ti", 0.3187, 0.7781, 0.8644], ["O", 0.3699, 0.8765, 0.9846], ["O", 0.7398, 0.7681, 0.6931], ["O", 0.2451, 0.4186, 0.7304], ["O", 0.3874, 0.2877, 0.8181], ["Ti", 0.2405, 0.5253, 0.9038], ["O", 0.8545, 0.5219, 0.8059], ["Ti", 0.8563, 0.3787, 0.7708], ["O", 0.38, 0.3831, 0.4575], ["Ti", 0.7435, 0.574, 0.709], ["Ti", 0.2014, 0.7187, 0.7734], ["O", 0.7684, 0.4128, 0.7196], ["Ti", 0.3765, 0.3493, 0.7603], ["Ti", 0.2168, 0.0039, 0.6135], ["O", 0.1885, 0.0415, 0.9639], ["O", 0.0238, 0.736, 0.9525], ["Y", 0.5401, 0.4506, 0.6216], ["O", 0.4584, 0.7583, 0.5363], ["O", 0.8725, 0.371, 0.4586], ["O", 0.7958, 0.0948, 0.5616], ["O", 0.0057, 0.038, 0.4955], ["O", 0.8564, 0.1505, 0.6492], ["O", 0.8676, 0.8793, 0.9873], ["O", 0.1083, 0.6986, 0.5659], ["Ti", 0.4578, 0.1561, 0.6689], ["O", 0.0659, 0.8006, 0.7535], ["O", 0.2596, 0.2088, 0.4953], ["Ti", 0.0436, 0.1936, 0.7929], ["O", 0.5847, 0.3187, 0.8888], ["O", 0.4311, 0.8005, 0.6316], ["O", 0.0223, 0.5349, 0.4923], ["O", 0.5116, 0.0397, 0.4945], ["O", 0.0528, 0.1514, 0.8651], ["O", 0.8883, 0.9781, 0.7196], ["Ti", 0.7112, 0.0598, 0.619], ["Ti", 0.252, 0.5385, 0.6877], ["O", 0.9883, 0.8247, 0.6686], ["O", 0.0035, 0.2491, 0.5548], ["O", 0.7492, 0.3016, 0.8009], ["O", 0.5338, 0.2068, 0.9603], ["O", 0.3909, 0.3877, 0.9891], ["O", 0.721, 0.0417, 0.9502], ["O", 0.3627, 0.6499, 0.8999], ["O", 0.0409, 0.2527, 0.945], ["O", 0.7333, 0.1793, 0.4786], ["O", 0.2265, 0.8609, 0.8125], ["O", 0.2765, 0.6904, 0.7162], ["O", 0.6507, 0.9835, 0.7573], ["Ti", 0.0221, 0.3179, 0.8881], ["O", 0.1114, 0.5951, 0.7948], ["Ti", 0.9407, 0.9852, 0.6631], ["Ti", 0.8815, 0.063, 0.8659], ["Ti", 0.4197, 0.2613, 0.8735], ["O", 0.4541, 0.8672, 0.8693], ["O", 0.8694, 0.8764, 0.4589], ["O", 0.44, 0.0243, 0.7985], ["O", 0.9699, 0.2561, 0.7393], ["Ti", 0.9632, 0.089, 0.5498], ["O", 0.1555, 0.3985, 0.8756], ["Ti", 0.6483, 0.1185, 0.5238], ["O", 0.3704, 0.8717, 0.4586], ["O", 0.5675, 0.2417, 0.5433], ["O", 0.5441, 0.0949, 0.8756]]}, "definitions": "The barrier for holes is the channel's valence edge less the insulator's, and that for electrons is the insulator's conduction edge less the channel's. By our own rule, the glass's valence edge passes over one filled level for every 20 anions, which in oxides usually puts it 0.2 to 0.7 eV under the highest, and with nitrogen can put it further. Its conduction edge passes over up to as many empty levels that are spread over fewer than ten atoms.", "run_times": ["r²SCAN and HSE06 on the channel's crystal in our DFT code (8 atoms): 26 s on 16 vCPUs (Intel Xeon).", "melt, quench and vibrations of the glass with PET-MAD, 6 runs (106 atoms): 1,101 to 1,842 s each on 4 vCPUs (AMD EPYC, Intel Xeon).", "r²SCAN relaxation of the glass in our DFT code, 6 runs (106 atoms): 194 to 820 s each on 16 vCPUs (Intel Xeon).", "levels of the glass in our DFT code, once with HSE06 and twice with dielectric-dependent PBE0, 6 runs (106 atoms): 251 to 844 s each on 16 vCPUs (AMD EPYC, Intel Xeon).", "melt and quench of the insulator on the channel with PET-MAD, 10 runs (219 atoms): 525 to 1,972 s each on 16 vCPUs (AMD EPYC, Intel Xeon).", "r²SCAN relaxation of the stack in our DFT code, 10 runs (219 atoms): 148 to 426 s each on 16 vCPUs (AMD EPYC, Intel Xeon)."]}